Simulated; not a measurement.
{"formula": "Ca2Au3Zn", "space_group": "Cm", "property": "Mössbauer parameters", "of": {"nucleus": "197Au"}, "method": {"name": "r²SCAN", "program": "dft", "known_error": "Those of linear gold(I) were 11 to 38% too small, and those of square-planar gold(III) up to 1.9 mm/s off, most of all where the measured one is near zero."}, "notes": ["Spin–orbit coupling is left out, which can move the gradients at and beside Au. In our tests it moved some heavy elements' by next to nothing, and Bi's in Bi₂Se₃ by over half.", "The line was fitted to shifts from −1.47 to +2.45 mm/s, so one outside that range may be further off."], "values": {"sites": {"Au1": {"isomer_shift_mm_per_s": null, "quadrupole_splitting_mm_per_s": 1.86, "Vzz_1e21_V_per_m2": 17.5, "asymmetry": 0.01, "Vzz_axis": "at 87° to its shortest bond (to Zn)"}, "Au2": {"isomer_shift_mm_per_s": null, "quadrupole_splitting_mm_per_s": 1.73, "Vzz_1e21_V_per_m2": 16.0, "asymmetry": 0.32, "Vzz_axis": "at 87° to its shortest bond (to Zn)"}, "Au3": {"isomer_shift_mm_per_s": null, "quadrupole_splitting_mm_per_s": 1.66, "Vzz_1e21_V_per_m2": 14.7, "asymmetry": 0.66, "Vzz_axis": "at 14° to its shortest bond (to Zn)"}}}, "structure": {"cell": {"a": 10.756, "b": 4.544, "c": 7.164, "beta": 131.94}, "sites": [["Ca", "2a", 0, 0, 0], ["Ca", "2a", 0.093, 0, 0.587], ["Au", "2a", 0.3681, 0, 0.16], ["Au", "2a", 0.4095, 0, 0.6237], ["Au", "2a", 0.7063, 0, 0.4038], ["Zn", "2a", 0.7169, 0, 0.0356]], "relaxed_in": "r²SCAN", "starting_structure": "a calculated one from the Open Quantum Materials Database"}, "ground_state": {"method": "r²SCAN", "program": "dft", "energy_above_hull_meV_per_atom": 0, "magnetic_order": "none"}, "notes_on_the_results": {"notes": ["The parameters are for atoms at rest. Velocities are for the γ ray of 77.3 keV. The splitting has the sign of eQVzz, for the ground level's tabulated quadrupole moment Q of +547 mb (Stone, IAEA, INDC(NDS)-0833, 2021). A site's number counts its element's sites in the structure's order.", "At Au1 the isomer shift comes out as +5.12 mm/s.", "At Au2 the isomer shift comes out as +5.15 mm/s.", "At Au3 the isomer shift comes out as +4.82 mm/s.", "By Löwdin's projections in the DFT code, Au1's d orbitals hold 9.74 electrons, and dxy + dx²−y² − (dxz + dyz)/2 − dz² is −0.02, with z along the axis of Vzz; Au2's d orbitals hold 9.74 electrons, and dxy + dx²−y² − (dxz + dyz)/2 − dz² is −0.02, with z along the axis of Vzz; Au3's d orbitals hold 9.74 electrons, and dxy + dx²−y² − (dxz + dyz)/2 − dz² is 0.00, with z along the axis of Vzz. These counts move charge from anions to cations, so they compare only between sites with like neighbours, and to about 0.03 electron. A positive imbalance makes Vzz more positive, but uneven p orbitals, which aren't counted, often outweigh it.", "The isomer shift is against a source in Pt, from the density at the nucleus by a straight line that is fitted to the measured shifts of 12 sites. It misses those by nearly a fifth of their range, so the shift isn't given as a value."]}, "run_times": {"this_property": ["r²SCAN single point with electric field gradients (6 atoms, 3,240 k-points): 2.1 min on 16 vCPUs (Intel Xeon).", "r²SCAN single point with electric field gradients on a coarser k-mesh as a check (6 atoms, 1,440 k-points): 1.7 min on 4 vCPUs (Intel Xeon).", "r²SCAN single point (6 atoms, 756 k-points): 47 s on 4 vCPUs (AMD EPYC).", "Together these used 44 vCPU-minutes."]}}